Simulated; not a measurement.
{"formula": "BaSrTe2", "space_group": "P4/mmm", "property": "refractive index and optical absorption", "method": {"name": "r²SCAN+rVV10 by independent particles, moved to HSE06's gap, without excitons, local fields, phonons or spin–orbit coupling", "program": "dft", "known_error": "In our tests on 54 crystals with direct gaps over 1.2 eV, it missed the refractive index measured below the gap by 3% on average, while Abbe numbers were about a quarter too high, and absorption near the edge was often only half the measured."}, "notes": ["If p, d or f levels of Te form a band edge, spin–orbit coupling mixes them, which can brighten a weak or forbidden transition, though not one that parity forbids, and can shrink the spread between polarisations.", "The onsets share the error of HSE06's gap. In our tests on 150 semiconductors to which it gave 1 to 4 eV, HSE06 missed the measured gap by 0.3 eV on average, and was up to about 1 eV too narrow in ionic ones.", "The remaining notes are on the crystal's structure and ground state.", "The gap in r²SCAN+rVV10 is typically 20 to 30% too narrow, by our tests.", "With spin–orbit coupling a gap in r²SCAN+rVV10 is usually too narrow, so it needn't be nearer the real one than the gap without."], "caution": "Some of these results are doubtful; see the notes after them.", "structure": {"cell": {"a": 4.848, "c": 6.855}, "sites": [["Ba", "1a", 0, 0, 0], ["Sr", "1d", 0.5, 0.5, 0.5], ["Te", "1b", 0, 0, 0.5], ["Te", "1c", 0.5, 0.5, 0]], "relaxed_in": "r²SCAN+rVV10", "starting_structure": "a calculated one from the Alexandria database"}, "values": {"refractive_index_at_long_wavelengths": 2.33, "electronic_permittivity": 5.44, "refractive_index_at_589_nm": 2.53, "refractive_index_at_589_nm_by_polarisation": {"across c": 2.53, "along c": 2.52}, "birefringence_at_long_wavelengths": 0.0, "birefringence_at_589_nm": 0.003, "abbe_number": null, "onset_of_direct_absorption_at_1_per_μm_eV": 2.73, "onset_above_band_gap_eV": 0.38, "onset_of_direct_absorption_at_10_per_μm_eV": 3.06, "direct_absorption_at_589_nm_per_μm": 0, "efficiency_of_an_ideal_solar_cell_0.5_μm_thick_by_direct_absorption_percent": 8.5}, "ground_state": {"method": "r²SCAN+rVV10", "program": "dft", "energy_above_hull_meV_per_atom": 24, "magnetic_order": "none"}, "notes_on_the_results": {"notes": ["Every transition is moved up by 0.38 eV, which makes the least direct gap 2.35 eV, as in HSE06. That is also its band gap.", "The transition across r²SCAN+rVV10's least direct gap, at Γ, is weak: its Kane energy 2|p|²/m is 0.26 eV, as a mean over polarisations (0.39 across c and 0.00 along c). That is summed over the 3 transitions within about 0.03 eV of the lowest. The first transition at that point whose mean Kane energy is 1 eV or more lies 0.58 eV higher.", "Direct absorption that is under 1 per μm, but can still matter in a thick piece, begins at the least direct gap of 2.35 eV.", "Some polarisation reaches 1 per μm at 2.70 eV, and at 2.81 eV all of them do, a spread of 0.12 eV. By axis, it is first reached at 2.70 eV across c and 2.81 eV along c.", "Up to 9 eV, the mean ε₂, smoothed by 0.1 eV, has peaks of 8.5 at 5.6 eV and 8.6 at 6.4 eV.", "The mean index rises by 0.2055 from 656 to 486 nm, for an Abbe number of 7.4, which doesn't count, since the crystal absorbs at or near those wavelengths.", "Sunlight (AM1.5G) offers 8.2 mA/cm² above the band gap of 2.35 eV, of which a film 500 nm thick on a mirror, with no reflection at its front, absorbs 4.5. With only the radiative loss of a perfect absorber with that gap, a film's efficiency would be 8.5%.", "Spin–orbit coupling, which is left out, narrows the least direct gap by 0.30 eV, and may move the onsets by as much. The absorption at 589 nm could then be much stronger. A solar cell's efficiency could be far from this one.", "The remaining notes are on the crystal's structure and ground state.", "Another structure of this formula, one from Alexandria in space group R-3m, lies 18 meV per atom below the crystal."]}, "run_times": {"this_property": ["HSE06 single point (4 atoms, 64 k-points): 8 s on 16 vCPUs (AMD EPYC).", "r²SCAN+rVV10 single point with independent-particle optics (4 atoms, 96 k-points, 48-point k-mesh for the optics, 64 bands, k·p interpolation between the k-points): 29 s on 4 vCPUs (AMD EPYC).", "r²SCAN+rVV10 single point with independent-particle optics (4 atoms, 96 k-points, 1 k-point for the optics, 20 empty bands): 11 s on 4 vCPUs (AMD EPYC).", "Together these used 4.8 vCPU-minutes."]}}